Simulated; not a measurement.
{"step": "star-C4* → CCC* + C*", "abbreviations": {"star-C4": "three bare carbon atoms around a fourth, C4"}, "face": "tetragonal WSi₂(112)", "about": "Part of a survey of atoms and small clusters of C, B, Si and P, some with N or O, which a precursor or co-reactant might leave in the thermal atomic layer deposition of WSi2 on itself. The slab was cut from the crystal at rev-vdW-DF2's lattice (a = 3.226, c = 7.858 Å), and is 8.4 Å thick, with its lowest 57% of atoms held and Si outermost. In rev-vdW-DF2 it had the lowest surface energy of 19 endings of 9 low-index faces that aren't polar, each in its smallest cell, at chemical potentials midway between those of the film's equilibria with its two neighbouring solids. In rev-vdW-DF2's tests of this slab with Cl, CO and an adatom, a finer k-mesh than the energies' moved an energy of adsorption by up to 0.005 eV (0.3%), a wider cell (where the site was the same) by 0.04 eV (2.4%), and more held layers by 0.09 eV (5.5%), where the percentages are of those energies' mean size. Its outer atoms shift off their symmetric places, in patterns that lie within 0.02 eV a cell of one another. The film is taken to be this form of the crystal, though it may grow in another, or be amorphous.", "method": "Plane-wave PAW DFT in our DFT code. rev-vdW-DF2 made the structures and vibrations, from starts that learned potentials proposed, and r²SCAN+rVV10, optB88-vdW and RPBE are single points on those structures. optB88-vdW is close kin to rev-vdW-DF2, so their agreement shows little, and RPBE has no dispersion, so it binds large fragments too weakly. A star marks what is adsorbed. Each fragment is alone in its cell on a clean face, where a film that grows is crowded and rough. Energies are electronic, with no zero-point energy unless they say so. The slab is W24Si60, with its lowest 48 atoms held, in a cell of 1.24 nm² by 22.5 Å, with a dipole correction. Its k-mesh is 2×2 shifted for structures and 3×3 for energies, which are extrapolated from a Gaussian smearing of 0.2 eV. Each energy had a search for lower electronic states. rev-vdW-DF2's also tested for a magnet, and the other methods have spin only where it found one. Wavenumbers are with the slab held still, so by the reduced mass the stretch of a bond to one of its atoms is too low, by up to about half where that atom is much the lighter. Reactants and products are each at their lowest found, and apart, from runs that aren't among those timed here. Atoms count as bonded within 1.22 times the sum of their covalent radii plus 0.1 Å, and hollows of different stacking aren't told apart.", "search": "The learned potential PET-MAD began 18 scans and 40 guesses with the bonds half made, and refined the lowest, which it also tried at 24 other places. Another learned potential climbed from 32 copies of the lowest tops. DFT tried 2 of the lowest paths, and a lower one may exist. Moves between sites and conformers are taken to be faster than the step. One calculator jumped between all these structures, which is the likely cause of any warning on its trajectory's energy.", "known_errors": ["Against 15 barriers of small molecules on Ru, Rh, Ir and NiAl, derived from measurements (three are those of functionals that match molecular beams, one of them RPBE), the mean absolute error was 0.41 eV (46% of the mean size) in rev-vdW-DF2, 0.50 (55%) in r²SCAN+rVV10, 0.35 (39%) in optB88-vdW and 0.16 (18%) in RPBE. On average rev-vdW-DF2 put the 7 from the gas 0.56 eV (77%) too low, the 5 splittings on the surface 0.29 eV (31%) too low and the 3 recombinations 0.28 eV (22%) too high. In rev-vdW-DF2, 29 differences between them of over 0.2 eV (0.87 on average) were 58% off, and 86% had the right sign. So rev-vdW-DF2 missed our pass mark (0.2 eV and 25%, with differences under 50% off and 85% right in sign). RPBE met it. Trends between faces are barely tested. No measured case had a halogen, a precursor or a large ligand, or was on Mo or a silicide.", "No measured case had B, Si, P, a bare cluster or a C–C scission, and the error in an energy of formation grows with each atom.", "A random 162 steps were searched again on PET-MAD alone, about three times as hard and from another seed. In rev-vdW-DF2 its top was over 0.1 eV lower (about 14% of a typical barrier) in 24, and that much higher in 11. Only 10 of the lower ones were converged saddles that lead to the products, and those were at most 0.5 eV lower.", "As a test of the program alone, VASP made r²SCAN+rVV10 single points on the same structures for 1099 steps of smaller fragments without spin. Its barriers differed from our DFT code's by a mean 0.004 eV (0.6% of their mean size), and by at most 0.03."], "outcome": "The top is a saddle that was converged on DFT's forces, with a negative curvature along its mode. DFT relaxations from its two sides gave the structures before and after it. Those could stop at 0.05 eV/Å, so either may be a shelf and no true minimum.", "top_above_the_reactants_eV": {"rev-vdW-DF2": 0.8, "r²SCAN+rVV10": 0.63, "optB88-vdW": 0.74, "RPBE": 0.69, "range": "0.17 eV, 24% of their mean size (0.17 eV without RPBE)"}, "reaction_energy_eV": {"rev-vdW-DF2": -0.37, "r²SCAN+rVV10": -0.55, "optB88-vdW": -0.45, "RPBE": -0.52, "range": "0.18 eV, 38% of their mean size (0.18 eV without RPBE)", "signs": "agree"}, "rates": {"about": "By transition-state theory, at kT/h over the highest in free energy of the top and the two sides, with no tunnelling, diffusion or count of equivalent paths. Where two fragments meet, a constant is per site, and is to be multiplied by both coverages. The adsorbate's atoms vibrate harmonically on a rigid slab, with imaginary modes and those under 50 cm⁻¹ raised to that, which understates the entropy of what is loosely bound.", "°C": [200, 300, 400], "forward": {"rev-vdW-DF2_zero_point_change_to_the_top_eV": -0.06, "rev-vdW-DF2_prefactor_over_the_top_at_300_°C_per_s": "2.8e+13", "log10_rate_constant_per_s": {"rev-vdW-DF2": [5.5, 7.0, 8.0], "r²SCAN+rVV10": [7.3, 8.5, 9.3], "optB88-vdW": [6.1, 7.5, 8.4], "RPBE": [6.7, 7.9, 8.8], "range": [1.8, 1.5, 1.3], "range_without_RPBE": [1.8, 1.5, 1.3]}}, "backward": {"rev-vdW-DF2_zero_point_change_to_the_top_eV": -0.03, "rev-vdW-DF2_prefactor_over_the_top_at_300_°C_per_s": "7.1e+12", "log10_rate_constant_per_s": {"rev-vdW-DF2": [0.7, 2.9, 4.4], "r²SCAN+rVV10": [0.6, 2.8, 4.3], "optB88-vdW": [0.5, 2.7, 4.2], "RPBE": [0.2, 2.5, 4.0], "range": [0.5, 0.4, 0.4], "range_without_RPBE": [0.2, 0.2, 0.2]}}}, "in_rev-vdW-DF2": {"apart": {"star-C4*": "C to 2 Si and 1 W (×3); C to 1 Si and 1 W", "C*": "C to 2 Si and 1 W", "CCC*": "C to 2 Si and 1 W; C to 1 W; C to 1 Si and 1 W"}, "along_the_path": {"before": {"eV_against_the_top_on_the_structures_mesh": -0.72, "parting_C2–C3_Å": 1.5, "bonded": "C to 2 Si and 1 W (×2); C to 1 W; C to 1 Si and 1 W"}, "top": {"eV_against_the_top_on_the_structures_mesh": 0.0, "parting_C2–C3_Å": 2.13, "bonded": "C to 2 Si and 1 W (×2); C to 1 W; C to 1 Si and 1 W"}, "after": {"eV_against_the_top_on_the_structures_mesh": -0.22, "parting_C2–C3_Å": 2.62, "bonded": "C to 2 Si and 1 W (×2); C to 1 W; C to 1 Si and 1 W"}}, "at_the_top": {"bonds_to_the_slab_Å": {"C1–Si(s)": [1.81, 1.88], "C1–W(s)": [2.39], "C2–W(s)": [2.26], "C3–Si(s)": [1.74, 1.82], "C3–W(s)": [2.39], "C4–Si(s)": [1.77], "C4–W(s)": [2.46]}, "own_bonds_Å": {"C1–C2": 1.41, "C2–C4": 1.3}, "bader_charge_e": -4.44, "bader_charges_e": {"C1": -1.43, "C2": -0.23, "C3": -1.89, "C4": -0.9}, "work_function_eV": {"clean": 4.63, "with_it": 4.73}, "d_band_centre_of_the_bonded_atoms_when_clean_eV": -0.31, "largest_move_of_a_slab_atom_Å": 0.68, "wavenumbers_cm-1": "376i 211 303 347 443 497 536 564 766 910 1132 1702", "structure_Å": "C1 0.00 0.00 0.65; C2 -1.30 -0.25 1.14; C3 -1.74 1.76 0.61; C4 -2.34 -1.02 1.05; W(s) -1.67 0.05 -1.07; Si(s) 1.00 -1.04 -0.46; Si(s) 0.05 1.84 0.29; Si(s) -2.85 2.60 -0.45; Si(s) -3.72 -1.37 0.01"}}, "doubts": ["Some of these results are doubtful; see the notes after them."], "notes_on_the_results": {"doubts": ["star-C4* moves an atom of the slab by 0.9 Å, so it doesn't simply lie on the face as that was cut.", "C* moves distant atoms of the slab by up to 0.41 Å, so its energy may include a change of the face itself.", "CCC* moves distant atoms of the slab by up to 0.5 Å, so its energy may include a change of the face itself.", "The top moves distant atoms of the slab by up to 0.53 Å, so its energy may include a change of the face itself."]}, "run_times": ["a search for a fragment's poses with the learned potential PET-MAD (88 atoms): 442 s on 16 vCPUs (AMD EPYC).", "a search for a step's saddles with the learned potential PET-MAD (88 atoms): 344 s on 16 vCPUs (AMD EPYC).", "rev-vdW-DF2 search for a saddle and its ends in our DFT code, with the learned potential PET-MAD choosing the steps (88 atoms): 415 s on 16 vCPUs (AMD EPYC).", "rev-vdW-DF2 relaxation of a slab in our DFT code (84 atoms): 26 s on 16 vCPUs (AMD EPYC).", "rev-vdW-DF2 single point on a slab in our DFT code, with a search for lower electronic states, 3 runs (84 to 88 atoms): 18 to 588 s each on 16 vCPUs (AMD EPYC, Intel Xeon).", "r²SCAN+rVV10 single point on a slab in our DFT code, with a search for lower electronic states, 2 runs (84 to 88 atoms): 68 to 89 s each on 16 vCPUs (AMD EPYC).", "optB88-vdW single point on a slab in our DFT code, with a search for lower electronic states, 2 runs (84 to 88 atoms): 23 to 35 s each on 16 vCPUs (AMD EPYC).", "RPBE single point on a slab in our DFT code, with a search for lower electronic states, 2 runs (84 to 88 atoms): 18 to 37 s each on 16 vCPUs (AMD EPYC).", "searches for saddles and their ends with a learned potential, and not DFT (88 atoms): 15 s on one shared H100.", "rev-vdW-DF2 force constants of an adsorbate by finite differences in our DFT code (88 atoms): 292 s on 16 vCPUs (AMD EPYC)."]}